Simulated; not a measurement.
{"formula": "MoFe11C4", "space_group": "P1", "property": "magnetic ground state among collinear orders", "method": {"name": "r²SCAN", "program": "dft", "known_error": "On metals of V to Ni other than oxides and halides in our tests, it told rightly whether a magnet has a net moment or is an antiferromagnet in 82 of 96, made strong magnets' net moments 14% too large on average, and gave moments to 13 of 22 that have no magnetic order. Its competing phases and elements may have used any of our builds. Put on one zero, their energies agreed within 0.13 meV per atom in nine of ten, but about one magnetic run in fifty ended in another state."}, "notes": ["The moments are spins alone, and a site's is that within a sphere whose radius is about 0.4 of its atom's shortest bond.", "A label such as Fe1 counts that element's sites, in the structure's order.", "Moments that are too large can reverse the polarisation's sign, as they do in iron.", "r²SCAN puts the magnetic metals Cr, Fe and Co too low in energy beside many of their compounds, so one that has been made can seem unstable, most of all where that element is among its competing phases.", "In our tests r²SCAN made most magnetic metals' net moments too large, a few by over half. A weak moment can be several times too large, and even a large one may not be real."], "caution": "Some of these results are doubtful; see the notes after them.", "structure": {"cell": {"a": 4.641, "b": 5.209, "c": 6.648, "alpha": 90.18, "beta": 89.3, "gamma": 90.42}, "sites": [["Mo", "1a", 0, 0, 0], ["Fe", "1a", 0.0101, 0.7058, 0.6812], ["Fe", "1a", 0.0015, -0.0069, 0.3865], ["Fe", "1a", 0.1624, 0.4971, -0.0006], ["Fe", "1a", 0.1684, 0.2195, 0.6824], ["Fe", "1a", 0.1878, 0.4911, 0.3719], ["Fe", "1a", 0.5017, 0.8363, 0.8605], ["Fe", "1a", 0.5067, 0.1341, 0.1865], ["Fe", "1a", 0.5027, 0.8501, 0.4907], ["Fe", "1a", 0.6522, 0.3522, 0.8613], ["Fe", "1a", 0.663, 0.6278, 0.1781], ["Fe", "1a", 0.6867, 0.3513, 0.4934], ["C", "1a", 0.2823, 0.8018, 0.1869], ["C", "1a", 0.396, 0.5454, 0.6683], ["C", "1a", 0.7818, 0.0402, 0.6825], ["C", "1a", 0.8979, 0.3028, 0.1985]], "relaxed_in": "r²SCAN", "starting_structure": "a calculated one from the Alexandria database"}, "values": {"magnetic_order": "ferromagnetic", "kind_of_order_is_decided_in_this_method": true, "net_moment_μB_per_formula_unit": 26.15, "magnetisation_T": 1.9, "site_moments_μB": {"Mo": -0.18, "Fe1": 2.38, "Fe2": 2.53, "Fe3": 2.4, "Fe4": 2.34, "Fe5": 2.52, "Fe6": 2.13, "Fe7": 2.47, "Fe8": 2.47, "Fe9": 2.46, "Fe10": 2.48, "Fe11": 2.48, "C1": -0.09, "C2": -0.17, "C3": -0.13, "C4": -0.09}, "spin_polarisation_at_fermi_level_percent": -36, "list_of_orders": [{"order": "parallel spins", "energy_meV_per_magnetic_atom": 0}, {"order": "spins opposed in none of the Fe2–Fe4 pairs at 2.42 Å, none of the Fe11–Fe9 pairs at 2.45 Å, all of the Fe6–Fe8 pairs at 2.46 Å and none of the Fe3–Fe5 pairs at 2.48 Å", "energy_meV_per_magnetic_atom": 24}, {"order": "spins opposed in none of the Fe2–Fe4 pairs at 2.42 Å, all of the Fe11–Fe9 pairs at 2.45 Å, all of the Fe6–Fe8 pairs at 2.46 Å and none of the Fe3–Fe5 pairs at 2.48 Å", "energy_meV_per_magnetic_atom": 28}, {"order": "spins opposed in all of the Fe2–Fe4 pairs at 2.42 Å, none of the Fe11–Fe9 pairs at 2.45 Å, none of the Fe6–Fe8 pairs at 2.46 Å and none of the Fe3–Fe5 pairs at 2.48 Å", "energy_meV_per_magnetic_atom": 50}]}, "ground_state": {"method": "r²SCAN", "program": "dft", "energy_above_hull_meV_per_atom": 199}, "notes_on_the_results": {"notes": ["By their coarse meshes of k-points, the list's energies can be several meV off.", "The polarisation is averaged over about 0.1 eV, and is negative since it favours the minority spin.", "This is the lowest state found from 62 collinear starts. The list's distances and energies, per Fe, are from rougher runs with fewer k-points, on the structure relaxed from parallel spins. With the two compared states relaxed and with the full k-points, the best other state lies 9.8 meV per Fe higher. The list leaves out further states, from +41 up.", "The best other state, which lay at +24 meV per Fe in the rougher runs, has relaxed into a structure that differs from the ground state's by a strain of up to 2.5% and shifts of up to 0.11 Å. A start with parallel spins that is relaxed from there reaches no clearly lower form."]}}